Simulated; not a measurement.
{"formula": "C4H11BBrF4N", "space_group": "P2_1/m", "property": "orbital make-up of the electronic states", "method": {"name": "r²SCAN+rVV10, with Löwdin's projections of the states", "program": "our DFT code", "known_error": "In our tests on 61 crystals, our DFT code and VASP agreed within 0.05 eV on a centre and 1 point on a share nine times in ten, but another choice of orbitals often changes a share by 10 to 60% of itself, and typically moves a centre by 0.1 eV, or by 0.3 for an early metal's d and 0.7 for a metal's p."}, "notes": ["Our DFT code projects the states on free atoms' orbitals, made orthogonal by Löwdin's method, and our own script averages over energy, so counts and shares are approximate.", "A shell's centre is the mean energy of the middle 80% of its filled states, over all its element's atoms, and its marks are the means around their 10% and 90% points. Its count includes its share of the bonds, so a formally empty shell has one too.", "Energies are from the valence-band top, and states are counted down to −12 eV. A shell may have gaps between its marks, so its centre is a mean and needn't be a level. Weight in a distant band can pull a mark far out, and the centre too.", "The shares of the highest filled and the lowest empty state are means over any states that are degenerate with them. Those within 0.3 eV can differ, since a flatter band nearby can outweigh that state.", "The rest of the states lies in shells that aren't named, such as most elements' outer s, or in no orbital, as between the atoms.", "These states are calculated without spin–orbit coupling, which would split Br 4p.", "The remaining notes are on the crystal's structure and ground state.", "In a crystal of molecules, the gap in r²SCAN+rVV10 was typically 35 to 45% narrower than by G₀W₀ in our tests."], "caution": "Some of these results are doubtful; see the notes after them.", "structure": {"cell": {"a": 5.802, "b": 7.572, "c": 9.292, "beta": 104.76}, "sites": [["C", "2e", 0.1435, 0.25, 0.3866], ["C", "2e", 0.2171, 0.25, 0.1435], ["C", "4f", 0.1272, 0.5881, 0.8198], ["H", "2e", 0.134, 0.25, 0.0248], ["H", "4f", 0.0127, 0.0273, 0.7945], ["H", "4f", 0.2105, 0.5971, 0.9384], ["H", "4f", 0.2505, 0.1308, 0.4127], ["H", "4f", 0.2604, 0.5837, 0.7564], ["H", "4f", 0.3238, 0.1316, 0.176], ["B", "2e", 0.5525, 0.25, 0.7586], ["N", "2e", 0.0223, 0.25, 0.2234], ["Br", "2e", 0.9193, 0.25, 0.5088], ["F", "2e", 0.4078, 0.25, 0.8578], ["F", "2e", 0.7936, 0.25, 0.8415], ["F", "4f", 0.4883, 0.5986, 0.3311]], "relaxed_in": "r²SCAN+rVV10", "starting_structure": "a measured one from the Crystallography Open Database"}, "values": {"filled_shells": {"C 2p": {"electrons_per_atom": 3.1, "centre_eV": -4.41, "lower_mark_eV": -7.1, "upper_mark_eV": -2.7}, "H 1s": {"electrons_per_atom": 0.7, "centre_eV": -4.81, "lower_mark_eV": -9.2, "upper_mark_eV": -2.9}, "B 2p": {"electrons_per_atom": 0.8, "centre_eV": -5.72, "lower_mark_eV": -5.9, "upper_mark_eV": -4.8}, "N 2p": {"electrons_per_atom": 2.7, "centre_eV": -5.85, "lower_mark_eV": -10.6, "upper_mark_eV": -2.9}, "Br 4p": {"electrons_per_atom": 5.0, "centre_eV": -1.11, "lower_mark_eV": -4.3, "upper_mark_eV": -0.2}, "F 2p": {"electrons_per_atom": 5.6, "centre_eV": -3.45, "lower_mark_eV": -6.3, "upper_mark_eV": -1.9}}, "shares_within_0.3_eV_of_the_valence_band_top_percent": {"Br 4p": 92, "H 1s": 3, "C 2p": 2, "F 2p": 1, "the rest": 1}, "shares_within_0.3_eV_of_the_conduction_band_bottom_percent": {"Br 4p": 35, "C 2p": 34, "H 1s": 3, "N 2p": 1, "B 2p": 1, "F 2p": 1, "the rest": 25}, "shares_of_the_highest_filled_state_percent": {"Br 4p": 94, "H 1s": 3, "C 2p": 2, "F 2p": 1}, "shares_of_the_lowest_empty_state_percent": {"Br 4p": 32, "C 2p": 30, "H 1s": 6, "B 2p": 1, "N 2p": 1, "F 2p": 1, "the rest": 30}}, "ground_state": {"method": "r²SCAN+rVV10", "program": "our DFT code", "energy_above_hull_meV_per_atom": 107, "magnetic_order": "none"}, "notes_on_the_results": {"notes": ["What a shell has below the lowest energy that is counted, as in the 2s bands of N, O and F, is left out, so its count can be short. That limit may run through a band here, so the marks and centres of N 2p may depend on it.", "The remaining notes are on the crystal's structure and ground state.", "Its volume ends 6% smaller than in the measured structure from which it began. The calculation leaves out thermal and zero-point expansion."]}, "run_times": {"this_property": ["Our DFT code, r²SCAN+rVV10 single point with density of states (44 atoms, 60 k-points, 560-point k-mesh for the density of states): 53 s on 16 vCPUs (AMD EPYC)."]}}